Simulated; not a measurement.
{"formula": "LaY2Al", "space_group": "Amm2", "property": "electric field gradients and quadrupole couplings", "method": {"name": "r²SCAN", "program": "dft", "known_error": "In our tests on 74 crystals, none a known magnet or with a U, 83 quadrupole couplings lay typically 10% from the measured ones, but small ones can be far off, and in four salts with nearly degenerate d orbitals Fe's Mössbauer splittings were mostly 1.6 to 3 times too large."}, "notes": ["The gradients are for atoms at rest. Vzz is the tensor's principal value of largest size. A coupling is the size of eQVzz/h, for the isotope's tabulated quadrupole moment Q (Stone, IAEA, INDC(NDS)-0833, 2021). A site's number counts its element's sites in the structure's order.", "The gradients are those of the magnetic state, whose order, uneven filling of the orbitals or slight distortion can give a site a gradient or an asymmetry that the structure's symmetry forbids. Where it makes a site's atoms differ, the largest is given. An NQR line leaves out the hyperfine field of that order, which would split it."], "caution": "Some of these results are doubtful; see the notes after them.", "values": {"sites": {"La": {"Vzz_1e21_V_per_m2": -9.07, "asymmetry": 0.88, "isotope": "139La", "quadrupole_coupling_size_MHz": 45.2, "highest_NQR_line_MHz": 8.88}, "Y1": {"Vzz_1e21_V_per_m2": 0.93, "asymmetry": 0.16}, "Y2": {"Vzz_1e21_V_per_m2": 2.51, "asymmetry": 0.28}, "Y3": {"Vzz_1e21_V_per_m2": 2.47, "asymmetry": 0.78}, "Al1": {"Vzz_1e21_V_per_m2": -0.41, "asymmetry": 0.9, "Vzz_axis": "along a", "isotope": "27Al", "quadrupole_coupling_size_MHz": 1.44, "highest_NQR_line_MHz": 0.387}, "Al2": {"Vzz_1e21_V_per_m2": -0.48, "asymmetry": 0.35, "Vzz_axis": "along a", "isotope": "27Al", "quadrupole_coupling_size_MHz": 1.71, "highest_NQR_line_MHz": 0.501}}}, "structure": {"cell": {"a": 5.372, "b": 6.942, "c": 12.246}, "sites": [["La", "4d", 0, 0.2198, 0], ["Y", "2a", 0, 0, 0.2405], ["Y", "2b", 0.5, 0, 0.5934], ["Y", "4e", 0.5, 0.2352, 0.8316], ["Al", "2a", 0, 0, 0.7471], ["Al", "2b", 0.5, 0, 0.0948]], "relaxed_in": "r²SCAN", "starting_structure": "a calculated one from the Alexandria database"}, "ground_state": {"method": "r²SCAN", "program": "dft", "energy_above_hull_meV_per_atom": 53, "magnetic_order": "ferromagnetic", "kind_of_order_is_decided_in_this_method": false}, "notes_on_the_results": {"notes": ["By Löwdin's projections, Al1's p orbital along the axis of Vzz holds 0.86 electrons, and the two across it 0.82 each on average; Al2's p orbital along the axis of Vzz holds 0.73 electrons, and the two across it 0.84 each on average. These counts move charge from anions to cations, so they compare only between sites with like neighbours, and to about 0.03 electron. In our tests an imbalance of under 0.2 electron followed the gradient poorly.", "At La, Y1, Y2 and Y3, a coarser mesh of k-points may change the gradient by up to a quarter, or by 0.04 × 10²¹ V/m² where it is small.", "Where the asymmetry is near 1, Vzz's sign and axis say little.", "The remaining notes are on the crystal's structure and ground state.", "Another structure of this formula, one from Alexandria in space group P4/mmm, lies 8 meV per atom below the crystal.", "The magnetic order is undecided, since the lowest states are too close to rank with confidence. DFT often gives a metal weak moments that the real one lacks, so this one's may not be real."]}, "run_times": {"this_property": ["r²SCAN single point with electric field gradients, 2 runs (8 atoms, spin-polarised): 60 s (864 k-points) and 1.8 min (1,728 k-points) on 16 vCPUs (Intel Xeon).", "r²SCAN single point (8 atoms, 441 k-points, spin-polarised): 63 s on 16 vCPUs (Intel Xeon).", "Together these used 62 vCPU-minutes."]}}